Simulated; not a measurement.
{"formula": "Ca2PtGa", "space_group": "P2_1/m", "property": "magnetic moments under pressure", "method": {"name": "r²SCAN, from cells of slightly less and more volume with the shape and atoms relaxed, at 0 K", "program": "dft", "known_error": "In our tests of r²SCAN on three strongly magnetic metals, the net moment's fall with pressure was within 12% of the measured one in two of them, but three times too small in YFe₂, and in 29 crystals whose d ln m/d ln V was 1 or more, another meta-GGA found no magnetic order in half, and typically differed by a factor of two in the rest."}, "notes": ["The values leave out spin–orbit coupling."], "caution": "The crystal's structure or ground state is in some doubt; see the notes after the results.", "structure": {"cell": {"a": 5.772, "b": 4.271, "c": 8.406, "beta": 106.06}, "sites": [["Ca", "2e", 0.2007, 0.25, 0.4236], ["Ca", "2e", 0.7304, 0.25, 0.9317], ["Pt", "2e", 0.1662, 0.25, 0.7782], ["Ga", "2e", 0.6488, 0.25, 0.2783]], "relaxed_in": "r²SCAN", "starting_structure": "a calculated one from the Alexandria database"}, "values": {"log_moment_slope_with_log_volume": 0.63, "hydrostatic_bulk_modulus_GPa": 49.1}, "ground_state": {"method": "r²SCAN", "program": "dft", "energy_above_hull_meV_per_atom": 49, "magnetic_order": "ferromagnetic", "kind_of_order_is_decided_in_this_method": false}, "notes_on_the_results": {"notes": ["With 2% less and more volume (steps of 0.02 in ln V), and the shape and atoms relaxed, in the same magnetic order, the pressure changes by +1.02 and −0.94 GPa, which is a bulk modulus of 49.1 GPa. Each 1% of volume changes a by 0.27%, b by 0.25% and c by 0.41%, and the angles too.", "The integral of the spin density's size, which is 0.09 μB per atom, changes by −1.49% when squeezed and by +1.03% when stretched, so d ln m/d ln V is 0.63. The net moment doesn't change.", "The remaining notes are on the crystal's structure and ground state.", "The magnetic order is undecided, since no order with opposed spins was tried. DFT often gives a metal weak moments that the real one lacks, so this one's may not be real."]}, "run_times": {"this_property": ["r²SCAN relaxation in a fixed cell, 9 runs (8 atoms, 432 k-points, spin-polarised): from 46 s (2 steps) to 2.2 min (4 steps) on 16 vCPUs (Intel Xeon), summing to 11 min."]}}